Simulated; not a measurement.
{"formula": "ZrVCu2Ge4", "space_group": "P4mm", "property": "relaxed structure and formation energy", "method": {"name": "r²SCAN", "program": "dft", "known_error": "On magnetic metals in our tests, it missed measured formation enthalpies by 0.08 eV per atom and volumes by 2% on average. Its competing phases and elements may have used any of our builds. Put on one zero, their energies agreed within 0.13 meV per atom in nine of ten, but about one magnetic run in fifty ended in another state."}, "notes": ["A learned potential took the relaxation's first steps, and DFT finished it. No distortion of lower symmetry was looked for, except any that an order of spins or orbitals brings, so the crystal may be unstable against one.", "The hull is built from a list of measured and predicted phases of these elements, in the same method. Most of those were relaxed by a learned potential and then loosely by DFT, which in a few left the potential's cell as it was.", "In our tests the cohesive energies of 22 transition metals missed by 0.4 eV per atom on average, and a compound carries its elements' errors in proportion.", "The states at the Fermi level are averaged over about 0.1 eV.", "A label such as Ge1 counts that element's sites, in the structure's order.", "Our list of phases has no other structure of this formula, so none was compared."], "caution": "Some of these results are doubtful; see the notes after them.", "values": {"formation_energy_eV_per_atom": -0.291, "energy_above_hull_meV_per_atom": 51, "cohesive_energy_eV_per_atom": 4.5, "band_gap_eV": 0.0, "states_at_fermi_level_per_eV_per_atom": 0.22, "unenhanced_sommerfeld_coefficient_mJ_per_K2_per_mol_of_atoms": 0.51, "density_g_per_cm3": 7.64, "volume_Å3_per_atom": 15.21, "magnetic_order": "ferromagnetic", "kind_of_order_is_decided_in_this_method": false, "net_moment_μB_per_formula_unit": 0.08, "dimensions_of_bonding": 3, "is_polar": true, "nearest_neighbours_Å": {"Cu–Ge": 2.45, "Ge–Ge": 2.61, "V–Ge": 2.67, "Zr–Ge": 2.75}, "neighbours": {"Zr": "8 Ge (4 at 2.75 and 4 at 2.87 Å) and 4 Cu at 3.11 Å", "V": "8 Ge (4 at 2.67 and 4 at 2.70 Å) and 4 Cu at 2.95 Å [distorted cuboctahedron]", "Cu": "4 Ge (2 at 2.45 and 2 at 2.46 Å), 4 Cu at 2.61 Å, 2 V at 2.95 Å and 2 Zr at 3.11 Å [cuboctahedron]", "Ge1": "4 Cu at 2.45 Å and 4 V at 2.70 Å", "Ge2": "4 Cu at 2.46 Å and 4 Zr at 2.75 Å", "Ge3": "4 Ge at 2.61 Å, 2 V at 2.67 Å and 2 Zr at 2.87 Å"}, "shortest_distances_of_other_pairs_Å": {"Zr–Zr": 3.69, "V–V": 3.69}, "lowest_mixture_of_other_formulas": [{"formula": "ZrCuGe2", "space_group": "P4/nmm", "share_of_atoms": 0.417, "formation_energy_eV_per_atom": -0.508, "structure_is_from": "the Materials Project"}, {"formula": "ZrV6Ge6", "space_group": "P6/mmm", "share_of_atoms": 0.271, "formation_energy_eV_per_atom": -0.482, "structure_is_by_analogy": true}, {"formula": "Ge", "share_of_atoms": 0.167}, {"formula": "Cu", "share_of_atoms": 0.146}], "energy_above_that_mixture_meV_per_atom": 51}, "structure": {"cell": {"a": 3.69, "c": 8.935}, "sites": [["Zr", "1a", 0, 0, 0], ["V", "1b", 0.5, 0.5, 0.4624], ["Cu", "2c", 0.5, 0, 0.7194], ["Ge", "1a", 0, 0, 0.5398], ["Ge", "1b", 0.5, 0.5, 0.9012], ["Ge", "2c", 0.5, 0, 0.2465]], "relaxed_in": "r²SCAN", "before_relaxation": {"source": "a calculated one from the Open Quantum Materials Database", "space_group": "P4mm", "cell": {"a": 3.731, "c": 8.96}, "sites": [["Zr", "1a", 0, 0, 0], ["V", "1b", 0.5, 0.5, 0.4622], ["Cu", "2c", 0.5, 0, 0.7219], ["Ge", "1a", 0, 0, 0.5397], ["Ge", "1b", 0.5, 0.5, 0.9066], ["Ge", "2c", 0.5, 0, 0.2469]]}}, "notes_on_the_results": {"notes": ["The formation energy is relative to ω-Zr (lower in r²SCAN than its usual form), bcc V, fcc Cu and diamond Ge.", "The magnetic order is undecided, since the lowest states are too close to rank with confidence. DFT often gives a metal weak moments that the real one lacks, so this one's may not be real."]}, "run_times": {"relaxation_and_ground_state": ["The learned potential PET-OMat, first guess at the structure, which DFT may not use (8 atoms): 6 s on 4 vCPUs (AMD EPYC).", "r²SCAN single point, 11 runs: from 16 s (8 atoms, 256 k-points, light settings) to 95 s (16 atoms, 128 k-points, spin-polarised, light settings) on 4 vCPUs (Intel Xeon), summing to 9.2 min.", "r²SCAN single point, 3 runs (16 atoms, spin-polarised): from 13 s (392 k-points) to 47 s (128 k-points, light settings) on 16 vCPUs, summing to 1.7 min.", "r²SCAN relaxation, 2 runs (8 atoms, 294 k-points, spin-polarised, 6 steps): 18 to 19 s each on 16 vCPUs (AMD EPYC).", "r²SCAN single point with band energies (8 atoms, 784 k-points, bands at 178 k-points, spin-polarised): 52 s on 16 vCPUs (Intel Xeon).", "Together these used 87 vCPU-minutes."]}}